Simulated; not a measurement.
{"formula": "MnRhIr6", "space_group": "P4/mmm", "property": "Bader charges", "method": {"name": "r²SCAN, with Bader's analysis of the density", "program": "our DFT code", "known_error": "In our tests on over 100 crystals, our DFT code's and VASP's mean charges of an element differed by 0.01 e in the median, and by about 0.3 e at most, in perchlorates, where our DFT code's match a calculation with all the electrons."}, "notes": ["Sites are numbered by element in the order of the structure's list, and are given only where an element's atoms differ by 0.05 e or more.", "A Bader charge is not an oxidation state: in a salt it's usually smaller, and in an alloy it also counts how the atoms share the space.", "Our own script averages the atoms' charges, and gives any maximum of the density on a bond between two like atoms of a non-metal or metalloid to those atoms.", "Electrons between the atoms, as in an electride, count as an atom's unless the density has a maximum there.", "The values leave out spin–orbit coupling.", "The remaining notes are on the crystal's structure and ground state.", "r²SCAN can give a metal moments that are too large, or that the real one lacks, and can choose the wrong order."], "structure": {"cell": {"a": 3.826, "c": 7.654}, "sites": [["Mn", "1a", 0, 0, 0], ["Rh", "1b", 0, 0, 0.5], ["Ir", "1c", 0.5, 0.5, 0], ["Ir", "1d", 0.5, 0.5, 0.5], ["Ir", "4i", 0, 0.5, 0.2496]], "relaxed_in": "r²SCAN", "starting_structure": "a calculated one from the Alexandria database"}, "values": {"mean_charges_e": {"Mn": 1.01, "Rh": 0.18, "Ir": -0.2}, "charges_of_unlike_sites_e": {"Ir1": -0.3, "Ir2": -0.09, "Ir3": -0.2}, "mean_basin_volumes_Å3": {"Mn": 9.0, "Rh": 12.6, "Ir": 15.1}}, "ground_state": {"method": "r²SCAN", "program": "our DFT code", "energy_above_hull_meV_per_atom": 30, "magnetic_order": "antiferromagnetic"}, "run_times": {"this_property": ["Our DFT code, r²SCAN single point with Bader charges (16 atoms, 392 k-points, spin-polarised): 41 s on 16 vCPUs (AMD EPYC)."]}}